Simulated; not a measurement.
{"formula": "Ba4SbPO", "space_group": "I4mm", "property": "relaxed structure and formation energy", "method": {"name": "r²SCAN+rVV10", "program": "dft", "known_error": "On compounds with a large volume per atom in our tests, it missed measured formation enthalpies by 0.06 eV per atom and volumes by 1.7% on average. Its competing phases and elements may have used any of our builds. Put on one zero, their energies agreed within 0.13 meV per atom in nine of ten, but about one magnetic run in fifty ended in another state."}, "notes": ["A learned potential took the relaxation's first steps, and DFT finished it. No distortion of lower symmetry was looked for, except any that an order of spins or orbitals brings, so the crystal may be unstable against one.", "The values with spin–orbit coupling rest on a further run, with no atom moved. All the others leave it out.", "The hull is built from a list of measured and predicted phases of these elements, in the same method. Most of those were relaxed by a learned potential and then loosely by DFT, which in a few left the potential's cell as it was.", "A label such as Ba1 counts that element's sites, in the structure's order.", "The formation energy is relative to bcc Ba, rhombohedral Sb, black P (measured enthalpies usually start from red P or else from white P, which lies higher) and O₂ molecules.", "Our list of phases has no other structure of this formula, so none was compared.", "Without spin–orbit coupling, a narrow gap in r²SCAN+rVV10 of a compound of Sb, Te, Hg or Tl can be too wide as well as too narrow.", "With spin–orbit coupling a gap in r²SCAN+rVV10 is usually too narrow, so it needn't be nearer the real one than the gap without."], "values": {"formation_energy_eV_per_atom": -1.766, "energy_above_hull_meV_per_atom": 2, "cohesive_energy_eV_per_atom": 4.35, "band_gap_eV": 0.91, "gap_is_direct": true, "least_direct_gap_eV": 0.91, "density_g_per_cm3": 5.01, "volume_Å3_per_atom": 33.97, "magnetic_order": "none", "formation_energy_with_spin_orbit_eV_per_atom": -1.767, "band_gap_with_spin_orbit_eV": 0.79, "least_direct_gap_with_spin_orbit_eV": 0.79, "dimensions_of_bonding": 3, "is_polar": true, "nearest_neighbours_Å": {"Ba–O": 2.55, "Ba–P": 3.2, "Ba–Sb": 3.51}, "neighbours": {"Ba1": "1 O at 2.55 Å, 1 Sb at 3.51 Å and 4 P at 3.69 Å", "Ba2": "1 P at 3.20 Å and 4 Sb at 3.75 Å", "Ba3": "2 O at 2.59 Å (163° apart), 2 P at 3.43 Å, 4 Ba at 3.63 Å and 2 Sb at 3.65 Å", "Sb": "9 Ba (1 at 3.51, 4 at 3.65 and 4 at 3.75 Å)", "P": "9 Ba (1 at 3.20, 4 at 3.43 and 4 at 3.69 Å)", "O": "5 Ba (1 at 2.55 and 4 at 2.59 Å) [OBa₅ square pyramid]"}, "lowest_mixture_of_other_formulas": [{"formula": "Ba4P2O", "space_group": "Cmce", "share_of_atoms": 0.5, "formation_energy_eV_per_atom": -1.722, "structure_is_from": "the Materials Project"}, {"formula": "Ba4Sb2O", "space_group": "I4mm", "share_of_atoms": 0.5, "formation_energy_eV_per_atom": -1.814, "structure_is_by_analogy": true}], "energy_above_that_mixture_meV_per_atom": 2}, "structure": {"cell": {"a": 5.131, "c": 18.069}, "sites": [["Ba", "2a", 0, 0, 0], ["Ba", "2a", 0, 0, 0.3591], ["Ba", "4b", 0, 0.5, 0.1623], ["Sb", "2a", 0, 0, 0.8057], ["P", "2a", 0, 0, 0.536], ["O", "2a", 0, 0, 0.1414]], "relaxed_in": "r²SCAN+rVV10", "before_relaxation": {"source": "a calculated one from the Alexandria database", "space_group": "I4mm", "cell": {"a": 5.216, "c": 18.248}, "sites": [["Ba", "2a", 0, 0, 0], ["Ba", "2a", 0, 0, 0.3613], ["Ba", "4b", 0, 0.5, 0.163], ["Sb", "2a", 0, 0, 0.8061], ["P", "2a", 0, 0, 0.5369], ["O", "2a", 0, 0, 0.1413]]}}, "notes_on_the_results": {"notes": ["Through its 4 P and 1 O, Ba1 shares faces with 4 Ba, edges with 4 Ba, and corners with 16 Ba (Ba–P–Ba 80 to 160°). Through its 1 P, Ba2 shares corners with 8 Ba (Ba–P–Ba 80 to 132°). Through its 2 P and 2 O, Ba3 shares faces with 2 Ba, edges with 4 Ba, and corners with 10 Ba (Ba–P/O–Ba 97 to 163°). That count leaves out Sb.", "No moments survive from a start with parallel spins.", "The band gap is direct, at the zone-boundary point k = (0, 0, 1). Here k is in the reciprocal axes of the conventional cell."]}, "run_times": {"relaxation_and_ground_state": ["The learned potential PET-MAD, first guess at the structure, which DFT may not use (7 atoms): 19 s on 4 vCPUs (AMD EPYC).", "r²SCAN+rVV10 single point, 3 runs (7 atoms): from 10 s (75 k-points) to 14 s (75 k-points, spin-polarised) on 4 vCPUs (AMD EPYC), summing to 37 s.", "r²SCAN+rVV10 relaxation (7 atoms, 75 k-points, 5 steps): 16 s on 4 vCPUs (AMD EPYC).", "r²SCAN+rVV10 single point with band energies, 2 runs (7 atoms, 100 k-points): 11 s (bands at 3 k-points) and 21 s (bands at 60 k-points) on 4 vCPUs (AMD EPYC).", "r²SCAN+rVV10+SOC single point with band energies, 2 runs (7 atoms, 75 k-points): 12 s (bands at 7 k-points) and 14 s (with a search for the band edges over many further k-points) on 16 vCPUs (AMD EPYC).", "Together these used 14 vCPU-minutes."]}}